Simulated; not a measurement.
{"formula": "Sr(BF4)2", "space_group": "C2/m", "property": "effective masses", "method": {"name": "r²SCAN without spin–orbit coupling or phonons, as the bare bands' conductivity masses, averaged over each edge's carriers at 300 K", "program": "The DFT code and BoltzTraP2 26.3.1", "known_error": "We have no test on bands as narrow as its holes', whose masses depend strongly on the functional, and whose real carriers often hop as small polarons, while in our tests the electrons' masses of 12 semiconductors were 8% off HSE06's."}, "notes": ["A carrier's mass is the harmonic mean over directions.", "The distance to the next band is the least at one k-point, among the states within 0.1 eV of the edge.", "Coordinates of k are in the reciprocal axes of the conventional cell.", "The remaining notes are on the crystal's structure and ground state.", "The gap of a halide in r²SCAN is typically 25 to 35% too narrow, by our tests."], "values": {"electron_mass_mₑ": 0.66, "electron_masses_by_direction_mₑ": {"normal to the bc plane": 0.62, "along b": 0.66, "along c": 0.7}, "electron_density_of_states_mass_mₑ": 0.65, "effective_density_of_conduction_states_at_300_K_per_cm3": 1.3e+19, "conduction_bottom_at": "Γ", "distance_to_the_next_conduction_band_eV": 1.11, "hole_mass_mₑ": 9.7, "hole_masses_by_direction_mₑ": {"along b": 4.7, "at 19° from [10−1]": 15, "at 8° from [101]": 37}, "hole_density_of_states_mass_mₑ": 12, "effective_density_of_valence_states_at_300_K_per_cm3": 1.1e+21, "valence_top_at": "near k = (0.2, 0, −0.36)", "distance_to_the_next_valence_band_eV": 0.01}, "structure": {"cell": {"a": 9.487, "b": 4.939, "c": 6.065, "beta": 113.68}, "sites": [["Sr", "2a", 0, 0, 0], ["B", "4i", 0.2058, 0, 0.6929], ["F", "4i", 0.1613, 0, 0.4442], ["F", "4i", 0.3679, 0, 0.8102], ["F", "8j", 0.148, 0.2278, 0.7658]], "relaxed_in": "r²SCAN", "starting_structure": "a calculated one from the Alexandria database"}, "ground_state": {"method": "r²SCAN", "program": "dft", "energy_above_hull_meV_per_atom": 28, "magnetic_order": "none"}, "notes_on_the_results": {"notes": ["The remaining notes are on the crystal's structure and ground state.", "The crystal lies 28 meV per atom above another structure of this formula, in space group Pbca."]}, "run_times": {"this_property": ["r²SCAN single point with band energies, 3 runs (11 atoms, 72 k-points): from 5 s (bands at 1 k-point) to 11 s (bands at 134 k-points) on 4 vCPUs (AMD EPYC), summing to 25 s.", "r²SCAN single point with band energies, 3 runs (11 atoms, 72 k-points): from 6 s (bands at 293 k-points) to 8 s (bands at 320 k-points) on 16 vCPUs (AMD EPYC), summing to 21 s.", "BoltzTraP2, band interpolation and Boltzmann transport (11 atoms, 7 bands, 506 irreducible k-points): 12 s on 4 vCPUs (AMD EPYC).", "Together these used 8.1 vCPU-minutes."]}}